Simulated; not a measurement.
{"formula": "Y4Pd3Ga16", "space_group": "P4/mmm", "property": "plasma frequency and Fermi velocity", "method": {"name": "r²SCAN", "program": "The DFT code and BoltzTraP2 26.3.1", "known_error": "In our tests on 28 metals, its plasma frequencies missed the measured ones by 13% in the median and were mostly too high, most of all in the magnets Fe and FeSn, at 1.7 and 2.6 times the measured."}, "notes": ["BoltzTraP2 interpolated the bands from 858 irreducible k-points. The sums over the Fermi surface are at 300 K, without spin–orbit coupling. The plasma frequency is Drude's, unscreened. All electrons are taken to have one mean free path λ, which isn't calculated. Correlations that make electrons heavier are left out."], "values": {"plasma_frequency_eV": 3.64, "rms_fermi_velocity_1e5_m_per_s": 6.47, "resistivity_times_mean_free_path_1e-16_ohm_m2": 25.7, "lowest_plasma_frequency_eV": 2.4, "highest_plasma_frequency_eV": 4.12, "resistivity_times_mean_free_path_along_best_axis_1e-16_ohm_m2": 20.6, "resistivity_times_mean_free_path_along_worst_axis_1e-16_ohm_m2": 51.4}, "structure": {"cell": {"a": 6.172, "c": 11.001}, "sites": [["Y", "4i", 0, 0.5, 0.1898], ["Pd", "1a", 0, 0, 0], ["Pd", "2e", 0, 0.5, 0.5], ["Ga", "2g", 0, 0, 0.2332], ["Ga", "2h", 0.5, 0.5, 0.2], ["Ga", "4j", 0.2907, 0.2907, 0], ["Ga", "8r", 0.2547, 0.2547, 0.3765]], "relaxed_in": "r²SCAN", "starting_structure": "a calculated one from the Alexandria database"}, "ground_state": {"method": "r²SCAN", "program": "dft", "energy_above_hull_meV_per_atom": 0, "magnetic_order": "none"}, "notes_on_the_results": {"notes": ["The plasma frequency is 4.12 eV in the ab plane and 2.40 along c, with a root mean square of 3.64. On their own k-mesh, these sums have 0.22 states per eV and atom at the Fermi level.", "The resistivity times λ is 20.6 × 10⁻¹⁶ Ω m² in the ab plane and 51.4 along c, with a harmonic mean of 25.7."]}, "run_times": {"this_property": ["r²SCAN single point with band energies, 9 runs (23 atoms, 128 k-points): from 19 s (bands at 60 k-points) to 3.0 min (bands at 858 k-points) on 16 vCPUs, summing to 13 min.", "BoltzTraP2, band interpolation and Boltzmann transport, 5 runs (23 atoms, 8 bands): from 3 s (30 irreducible k-points) to 8 s (858 irreducible k-points) on 4 vCPUs (AMD EPYC), summing to 22 s.", "Together these used 3.5 vCPU-hours."]}}